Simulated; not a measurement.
{"formula": "C20H14OS", "space_group": "P2_1/m", "property": "orbital make-up of the electronic states", "method": {"name": "r²SCAN+rVV10, with Löwdin's projections of the states", "program": "our DFT code", "known_error": "In our tests on 61 crystals, our DFT code and VASP agreed within 0.05 eV on a centre and 1 point on a share nine times in ten, but another choice of orbitals often changes a share by 10 to 60% of itself, and typically moves a centre by 0.1 eV, or by 0.3 for an early metal's d and 0.7 for a metal's p."}, "notes": ["Our DFT code projects the states on free atoms' orbitals, made orthogonal by Löwdin's method, and our own script averages over energy, so counts and shares are approximate.", "A shell's centre is the mean energy of the middle 80% of its filled states, over all its element's atoms, and its marks are the means around their 10% and 90% points. Its count includes its share of the bonds, so a formally empty shell has one too.", "What a shell has below the lowest energy that is counted, as in the 2s bands of N, O and F, is left out, so its count can be short.", "Energies are from the valence-band top, and states are counted down to −12 eV. A shell may have gaps between its marks, so its centre is a mean and needn't be a level. Weight in a distant band can pull a mark far out, and the centre too.", "The shares of the highest filled and the lowest empty state are means over any states that are degenerate with them. Those within 0.3 eV can differ, since a flatter band nearby can outweigh that state.", "The rest of the states lies in shells that aren't named, such as most elements' outer s, or in no orbital, as between the atoms."], "caution": "The crystal's structure or ground state is in some doubt; see the notes after the results.", "structure": {"cell": {"a": 10.123, "b": 6.51, "c": 11.351, "beta": 110.67}, "sites": [["C", "2e", 0.0404, 0.25, 0.0626], ["C", "2e", 0.0694, 0.25, 0.6159], ["C", "2e", 0.0834, 0.25, 0.496], ["C", "2e", 0.1048, 0.25, 0.2856], ["C", "2e", 0.1452, 0.25, 0.1807], ["C", "2e", 0.178, 0.25, 0.7358], ["C", "2e", 0.3196, 0.25, 0.759], ["C", "2e", 0.3849, 0.25, 0.998], ["C", "2e", 0.4278, 0.25, 0.8833], ["C", "2e", 0.592, 0.25, 0.4367], ["C", "2e", 0.6008, 0.25, 0.5618], ["C", "2e", 0.7011, 0.25, 0.3891], ["C", "2e", 0.719, 0.25, 0.6716], ["C", "2e", 0.8457, 0.25, 0.4541], ["C", "2e", 0.8579, 0.25, 0.1547], ["C", "2e", 0.8609, 0.25, 0.6845], ["C", "2e", 0.8979, 0.25, 0.0498], ["C", "2e", 0.9209, 0.25, 0.5919], ["C", "2e", 0.9509, 0.25, 0.3985], ["C", "2e", 0.9612, 0.25, 0.2757], ["H", "2e", 0.0702, 0.25, 0.9799], ["H", "2e", 0.1444, 0.25, 0.8166], ["H", "2e", 0.2558, 0.25, 0.1908], ["H", "2e", 0.36, 0.25, 0.6823], ["H", "2e", 0.4796, 0.25, 0.0822], ["H", "2e", 0.4858, 0.25, 0.367], ["H", "2e", 0.5004, 0.25, 0.5761], ["H", "2e", 0.6688, 0.25, 0.2872], ["H", "2e", 0.6959, 0.25, 0.7581], ["H", "2e", 0.7464, 0.25, 0.1406], ["H", "2e", 0.8161, 0.25, 0.9574], ["H", "2e", 0.9344, 0.25, 0.781], ["H", "4f", 0.3225, 0.1134, -0.0006], ["O", "2e", 0.554, 0.25, 0.8956], ["S", "2e", 0.2213, 0.25, 0.4416]], "relaxed_in": "r²SCAN+rVV10", "starting_structure": "a measured one from the Crystallography Open Database"}, "values": {"filled_shells": {"C 2p": {"electrons_per_atom": 2.7, "centre_eV": -5.53, "lower_mark_eV": -9.4, "upper_mark_eV": -1.9}, "H 1s": {"electrons_per_atom": 0.7, "centre_eV": -6.24, "lower_mark_eV": -9.6, "upper_mark_eV": -4.0}, "O 2p": {"electrons_per_atom": 4.6, "centre_eV": -3.79, "lower_mark_eV": -7.2, "upper_mark_eV": -1.2}, "S 3p": {"electrons_per_atom": 3.8, "centre_eV": -4.26, "lower_mark_eV": -8.1, "upper_mark_eV": -1.0}}, "shares_within_0.3_eV_of_the_valence_band_top_percent": {"C 2p": 93, "O 2p": 5, "S 3p": 1, "the rest": 1}, "shares_within_0.3_eV_of_the_conduction_band_bottom_percent": {"C 2p": 91, "O 2p": 4, "S 3p": 2, "the rest": 3}, "shares_of_the_highest_filled_state_percent": {"C 2p": 94, "O 2p": 5, "the rest": 1}, "shares_of_the_lowest_empty_state_percent": {"C 2p": 95, "S 3p": 1, "the rest": 3}}, "ground_state": {"method": "r²SCAN+rVV10", "program": "our DFT code", "energy_above_hull_meV_per_atom": 198, "magnetic_order": "none"}, "notes_on_the_results": {"notes": ["The remaining notes are on the crystal's structure and ground state.", "Its volume ends 6% smaller than in the measured structure from which it began. The calculation leaves out thermal and zero-point expansion.", "In our tests on crystals of molecules, so narrow a gap in r²SCAN+rVV10 was typically 25 to 40% narrower than HSE06's, which may itself be too narrow."]}, "run_times": {"this_property": ["Our DFT code, r²SCAN+rVV10 single point with density of states (72 atoms, 36 k-points, 324-point k-mesh for the density of states): 90 s on 16 vCPUs (AMD EPYC)."]}}